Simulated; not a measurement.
{"formula": "Li2CoMn(PO4)2", "space_group": "P2_1/m", "property": "band gap", "method": {"name": "HSE06, without phonons or spin–orbit coupling", "program": "dft", "known_error": "In our tests on 44 magnetic insulators of 3d metals, HSE06 missed the measured gap, mostly an edge of absorption, by 0.7 eV on average, and was usually too wide."}, "notes": ["Excitations within a partly filled d shell can absorb light far below this gap.", "Coordinates of k are in the reciprocal axes of the conventional cell.", "The remaining notes are on the crystal's structure and ground state.", "r²SCAN+U can choose the wrong magnetic order, or give one to a crystal that really has none."], "values": {"band_gap_eV": 4.4, "gap_type": "indirect", "valence_top_at": "zone-boundary point k = (0.5, 0, 0)", "conduction_bottom_at": "Γ", "least_direct_gap_eV": 4.45, "least_direct_gap_at": "zone-boundary point k = (0.5, 0, 0)", "sizes_of_the_largest_moments_within_atomic_spheres_μB": {"Mn": 4.24, "Co": 2.64}}, "structure": {"cell": {"a": 4.705, "b": 6.018, "c": 10.335, "beta": 90.03}, "sites": [["Li", "2a", 0, 0, 0], ["Li", "2d", 0.5, 0, 0.5], ["Co", "2e", 0.032, 0.25, 0.2787], ["Mn", "2e", 0.4787, 0.25, 0.7775], ["P", "2e", 0.5927, 0.25, 0.0954], ["P", "2e", 0.9199, 0.25, 0.5876], ["O", "2e", 0.2434, 0.25, 0.5909], ["O", "2e", 0.2684, 0.25, 0.1007], ["O", "2e", 0.7108, 0.25, 0.9563], ["O", "2e", 0.7938, 0.25, 0.4501], ["O", "4f", 0.2123, 0.5461, 0.3409], ["O", "4f", 0.271, 0.547, 0.8351]], "relaxed_in": "r²SCAN+U (U = 2.3 eV on Co and 1.7 eV on Mn)", "starting_structure": "a calculated one from the Materials Project"}, "ground_state": {"method": "r²SCAN+U", "program": "dft", "energy_above_hull_meV_per_atom": 2, "band_gap_eV": 3.17, "magnetic_order": "antiferromagnetic"}, "run_times": {"this_property": ["HSE06 single point with band energies (28 atoms, 16 k-points, bands at 6 k-points, spin-polarised): 54 s on 16 vCPUs (AMD EPYC)."]}}